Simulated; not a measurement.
{"formula": "Rb2CuVS4", "space_group": "Fddd", "property": "an insulator's gap by self-consistent GW, with excitons in the screening", "method": {"name": "QSGW with the vertex, starting from the crystal as relaxed in r²SCAN+rVV10", "program": "VASP 6.6.1; our DFT code", "as_run": ["QSGW with the vertex, by VASP on top of our DFT code's G₀W₀, on the structure that r²SCAN+rVV10 relaxed in our DFT code, without spin–orbit coupling or phonons. Starting from HSE06, the levels and orbitals are iterated in both G and the screening, first plainly and then with the attraction between electrons and holes in the screening."], "in_general": "Quasiparticle self-consistent GW, with a vertex that adds the attraction between electrons and holes to its screening, and so removes most of plain QSGW's excess. A like method missed measured gaps by 0.3 eV on average over 101 crystals (Großmann and colleagues, 2025). Spin–orbit coupling and phonons, which both narrow gaps, are left out. Our DFT code calculates the first step and VASP the further cycles. Our own scripts extrapolate the first step in plane waves and k-points, add the cycles' change, corrected for their coarse mesh, and interpolate onto denser bands.", "caveats": ["The vertex's step is from 5 k-points, with 58 filled bands and 34 empty ones. The numerical error is about ±0.37 eV, its largest part from the vertex's bands and cycles.", "Where copper's filled d levels form the valence top the vertex makes the gap too narrow, by 0.2 eV in our one test and by 0.4 to 0.8 in two published ones."]}, "notes": ["QSGW with the vertex, by VASP on top of our DFT code's G₀W₀, on the structure that r²SCAN+rVV10 relaxed in our DFT code, without spin–orbit coupling or phonons. Starting from HSE06, the levels and orbitals are iterated in both G and the screening, first plainly and then with the attraction between electrons and holes in the screening.", "The attraction between electrons and holes makes the electrons screen more strongly, and that is what narrows the gap.", "Where copper's filled d levels form the valence top the vertex makes the gap too narrow, by 0.2 eV in our one test and by 0.4 to 0.8 in two published ones."], "structure": {"origin_choice": 2, "cell": {"a": 5.405, "b": 13.221, "c": 23.186}, "sites": [["Rb", "16g", 0.125, 0.125, 0.4462], ["Cu", "8a", 0.125, 0.125, 0.125], ["V", "8b", 0.125, 0.125, 0.625], ["S", "32h", 0.1073, 0.2801, 0.9286]], "relaxed_in": "r²SCAN+rVV10", "starting_structure": "a measured one from the Crystallography Open Database"}, "values": {"band_gap_by_QSGW_with_the_vertex_in_eV": null, "least_direct_gap_by_QSGW_with_the_vertex_in_eV": null}, "notes_on_the_results": {"notes": ["Band gap by QSGW with the vertex: not settled. It is roughly 2.5 eV, but the error is too large to count it.", "Between the two edge states HSE06 gives a gap of 2.33 eV, one step of GW from it gives 2.67, QSGW gives 2.83 and QSGW with the vertex gives 2.54."]}, "run_times": {"this_calculation": ["Our DFT code, G₀W₀@HSE06 quasiparticle energies with their ground state (16 atoms, 15 k-points, 1,015 bands, 100 eV screening cutoff): 49 s on 16 vCPUs (AMD EPYC).", "Our DFT code, G₀W₀@HSE06 quasiparticle energies with their ground state (16 atoms, 40 k-points, 1,015 bands, 100 eV screening cutoff): 2.1 min on 60 vCPUs (AMD EPYC).", "Our DFT code, G₀W₀@r²SCAN quasiparticle energies with their ground state, 2 runs (16 atoms, 3 k-points): 14 s (1,015 bands, 100 eV screening cutoff) and 33 s (1,086 bands, 105 eV screening cutoff) on 4 vCPUs (AMD EPYC).", "Our DFT code, G₀W₀@r²SCAN quasiparticle energies with their ground state (16 atoms, 3 k-points, 2,067 bands, 165 eV screening cutoff): 27 s on 16 vCPUs (AMD EPYC).", "Our DFT code, G₀W₀@r²SCAN quasiparticle energies with their ground state (16 atoms, 3 k-points, 4,017 bands, 260 eV screening cutoff): 89 s on 60 vCPUs (AMD EPYC).", "Our DFT code, r²SCAN+rVV10 single point with band energies (16 atoms, 20 k-points, bands at 4 k-points): 8 s on 4 vCPUs (AMD EPYC)."]}}